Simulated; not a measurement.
{"formula": "Y2Hf2N3", "space_group": "C2/m", "property": "plasma frequency and Fermi velocity", "method": {"name": "r²SCAN", "program": "The DFT code and BoltzTraP2 26.3.1", "known_error": "In our tests on 28 metals, its plasma frequencies missed the measured ones by 13% in the median and were mostly too high, most of all in the magnets Fe and FeSn, at 1.7 and 2.6 times the measured."}, "notes": ["BoltzTraP2 interpolated the bands from 1429 irreducible k-points. The sums over the Fermi surface are at 300 K, without spin–orbit coupling. The plasma frequency is Drude's, unscreened. All electrons are taken to have one mean free path λ, which isn't calculated. Correlations that make electrons heavier are left out."], "values": {"plasma_frequency_eV": 2.65, "rms_fermi_velocity_1e5_m_per_s": 3.7, "resistivity_times_mean_free_path_1e-16_ohm_m2": 27.9, "lowest_plasma_frequency_eV": 2.08, "highest_plasma_frequency_eV": 3.19, "resistivity_times_mean_free_path_along_best_axis_1e-16_ohm_m2": 19.8, "resistivity_times_mean_free_path_along_worst_axis_1e-16_ohm_m2": 43.4}, "structure": {"cell": {"a": 11.476, "b": 3.37, "c": 5.707, "beta": 106.08}, "sites": [["Y", "4i", 0.3819, 0, 0.1521], ["Hf", "4i", 0.1407, 0, 0.348], ["N", "2a", 0, 0, 0], ["N", "4i", 0.2521, 0, 0.7378]], "relaxed_in": "r²SCAN", "starting_structure": "a calculated one from the Alexandria database"}, "ground_state": {"method": "r²SCAN", "program": "dft", "energy_above_hull_meV_per_atom": 45, "magnetic_order": "none"}, "notes_on_the_results": {"notes": ["The plasma frequency is 3.19 eV along b, 2.55 at 9° from a and 2.08 at 9° from the normal to the ab plane, with a root mean square of 2.65.", "The resistivity times λ is 19.8 × 10⁻¹⁶ Ω m² along b, 29.5 at 7° from a and 43.4 at 7° from the normal to the ab plane, with a harmonic mean of 27.9."]}, "run_times": {"this_property": ["r²SCAN single point with band energies, 5 runs (7 atoms, 432 k-points): from 7 s (bands at 214 k-points) to 16 s (bands at 1,429 k-points) on 16 vCPUs (AMD EPYC), summing to 54 s.", "BoltzTraP2, band interpolation and Boltzmann transport, 3 runs (7 atoms, 3 bands): from 3 s (214 irreducible k-points) to 10 s (1,429 irreducible k-points) on 4 vCPUs (AMD EPYC), summing to 17 s.", "Together these used 16 vCPU-minutes."]}}